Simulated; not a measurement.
{"formula": "BaPb3Te4", "space_group": "Cmmm", "property": "spin–orbit splittings at the band edges", "method": {"name": "r²SCAN with spin–orbit coupling", "program": "dft", "known_error": "In our tests on 11 semiconductors with no atom heavier than tellurium, r²SCAN's split-off energies were typically 5% under the measured ones (in Carrier and Wei, arXiv:cond-mat/0403409), while its gaps are usually too narrow, and its spin splittings have had only one test against measurement (Sakano et al., arXiv:1205.3005)."}, "notes": ["The bands, and so the gap, were made self-consistent with spin–orbit coupling, with no atom moved.", "The crystal has an inversion, which with time reversal keeps every level twofold, so no band's spins are split.", "Coordinates of k are in the reciprocal axes of the conventional cell.", "The remaining notes are on the crystal's structure and ground state.", "The ground state's two gaps alone don't show whether spin–orbit coupling has inverted the bands.", "Without spin–orbit coupling, the gap in r²SCAN+rVV10 of a compound of Pb, Bi or Po can be far wider than the real one, as it is in PbTe and Bi₂Te₃.", "With spin–orbit coupling a gap in r²SCAN+rVV10 is usually too narrow, unless the bands are inverted, so it needn't be nearer the real one than the gap without."], "caution": "Some of these results are doubtful; see the notes after them.", "structure": {"cell": {"a": 9.391, "b": 13.263, "c": 4.683}, "sites": [["Ba", "2a", 0, 0, 0], ["Pb", "2b", 0.5, 0, 0], ["Pb", "4f", 0.25, 0.25, 0.5], ["Te", "4h", 0.2627, 0, 0.5], ["Te", "4i", 0, 0.2566, 0]], "relaxed_in": "r²SCAN+rVV10", "starting_structure": "a calculated one, made by putting other elements into a structure from the Materials Project or the Crystallography Open Database and relaxing it with the learned potential PET-OMat"}, "values": {"r²SCAN_gap_without_the_coupling_eV": 1.35, "r²SCAN_gap_with_the_coupling_eV": 0.34, "valence_top_at": "zone-boundary point k = (0.5, 0.5, 0)", "conduction_bottom_at": "zone-boundary point k = (0, 1, 0.5)", "valence_spin_splitting_meV": 0, "valence_spin_splitting_coefficient_α_eV_Å": 0, "conduction_spin_splitting_meV": 0, "conduction_spin_splitting_coefficient_α_eV_Å": 0}, "ground_state": {"method": "r²SCAN+rVV10", "program": "dft", "energy_above_hull_meV_per_atom": 29, "magnetic_order": "none"}, "notes_on_the_results": {"notes": ["In so narrow a gap the coupling may have inverted the bands, which this calculation doesn't check.", "Without the coupling, the valence edge at the zone-boundary point k = (0.5, 0.5, 0) has three levels within 482 meV. With it, the second pair of levels there lies 366 meV lower than the first, and the third 796 meV lower. The closest fit to one threefold level has a split-off energy of 515 meV. That doesn't count as a value, since levels so far apart may be unrelated, and fit by chance.", "Without the coupling, the conduction edge at the zone-boundary point k = (0, 1, 0.5) has three levels within 359 meV. With it, the second pair of levels there lies 1.33 eV higher than the first, and the third 1.64 eV higher. The closest fit to one threefold level has a split-off energy of 1.47 eV. That doesn't count as a value, since levels so far apart may be unrelated, and fit by chance."]}, "run_times": {"this_property": ["r²SCAN single point, 2 runs (8 atoms): 4 s (32 k-points) and 20 s (120 k-points) on 4 vCPUs (Intel Xeon).", "r²SCAN single point with band energies, 2 runs (8 atoms, 32 k-points): 10 s (bands at 79 k-points) and 17 s (bands at 69 k-points) on 4 vCPUs.", "r²SCAN+SOC single point with band energies (8 atoms, 32 k-points, with a search for the band edges over many further k-points): 9 s on 16 vCPUs (AMD EPYC).", "Together these used 5.8 vCPU-minutes."]}}